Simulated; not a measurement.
{"formula": "SrCuSn4", "space_group": "P2_1/m", "property": "relaxed structure and formation energy", "method": {"name": "r²SCAN", "program": "dft", "known_error": "On alloys and other crystals with few anions or none in our tests, it missed measured formation enthalpies by 0.05 eV per atom and volumes by 1.5% on average. Its competing phases and elements may have used any of our builds. Put on one zero, their energies agreed within 0.13 meV per atom in nine of ten, but about one magnetic run in fifty ended in another state."}, "notes": ["The values with spin–orbit coupling rest on a further run, with no atom moved. All the others leave it out.", "The hull is built from a list of measured and predicted phases of these elements, in the same method. Most of those were relaxed by a learned potential and then loosely by DFT, which in a few left the potential's cell as it was.", "In our tests the cohesive energies of 22 transition metals missed by 0.4 eV per atom on average, and a compound carries its elements' errors in proportion.", "The states at the Fermi level are averaged over about 0.1 eV.", "A label such as Sn1 counts that element's sites, in the structure's order.", "The formation energy is relative to fcc Sr (ferromagnetic in r²SCAN, unlike the real metal; the moments lower that metal by about 8 meV per Sr atom), fcc Cu and grey Sn.", "r²SCAN puts grey tin, the reference for Sn, about 0.1 eV per atom too far below white tin, the metal (against the real difference in Mehl et al., arXiv:2010.07168). So a metal's formation energy can be about 0.1 eV too high for each Sn atom, as our fit to measured intermetallics also finds, with a wide scatter. That changes its energy above the hull only where elemental Sn is a competing phase."], "caution": "Some of these results are doubtful; see the notes after them.", "structure": {"cell": {"a": 4.361, "b": 6.748, "c": 10.906, "beta": 101.37}, "sites": [["Sr", "2e", 0.3911, 0.25, 0.7836], ["Cu", "2e", 0.696, 0.25, 0.3909], ["Sn", "2a", 0, 0, 0], ["Sn", "2e", 0.5703, 0.25, 0.1407], ["Sn", "4f", 0.1991, 0.0178, 0.3972]], "relaxed_in": "r²SCAN", "before_relaxation": {"source": "a calculated one from the Alexandria database", "space_group": "P2_1/m", "cell": {"a": 4.689, "b": 7.217, "c": 9.616, "beta": 103.6}, "sites": [["Sr", "2e", 0.3821, 0.25, 0.7697], ["Cu", "2e", 0.7156, 0.25, 0.43], ["Sn", "2a", 0, 0, 0], ["Sn", "2e", 0.5704, 0.25, 0.1419], ["Sn", "4f", 0.1902, 0.0413, 0.3773]]}}, "values": {"formation_energy_eV_per_atom": -0.227, "energy_above_hull_meV_per_atom": 84, "cohesive_energy_eV_per_atom": 3.35, "band_gap_eV": 0.0, "states_at_fermi_level_per_eV_per_atom": 0.43, "unenhanced_sommerfeld_coefficient_mJ_per_K2_per_mol_of_atoms": 1.01, "density_g_per_cm3": 6.61, "volume_Å3_per_atom": 26.22, "magnetic_order": "none", "formation_energy_with_spin_orbit_eV_per_atom": -0.226, "band_gap_with_spin_orbit_eV": 0.0, "states_at_fermi_level_with_spin_orbit_per_eV_per_atom": 0.43, "dimensions_of_bonding": 3, "is_polar": false, "nearest_neighbours_Å": {"Cu–Sn": 2.68, "Sn–Sn": 3.1, "Sr–Sn": 3.43}, "neighbours": {"Sr": "11 Sn at 3.43 to 3.82 Å [2 more Sn at 4.42 Å]", "Cu": "7 Sn (1 at 2.68, 4 at 2.69 and 2 at 2.90 Å)", "Sn1": "6 Sn (4 at 3.14 and 2 at 3.37 Å) and 4 Sr (2 at 3.59 and 2 at 3.61 Å)", "Sn2": "1 Cu at 2.68 Å, 4 Sn at 3.14 Å and 3 Sr (2 at 3.47 and 1 at 3.82 Å)", "Sn3": "3 Cu (2 at 2.69 and 1 at 2.90 Å), 3 Sn (1 at 3.10, 1 at 3.11 and 1 at 3.13 Å) and 2 Sr at 3.43 Å"}, "shortest_distances_of_other_pairs_Å": {"Sr–Cu": 3.86}, "lowest_mixture_of_other_formulas": [{"formula": "SrCuSn2", "space_group": "Cmcm", "share_of_atoms": 0.667, "formation_energy_eV_per_atom": -0.466, "structure_is_from": "the Materials Project"}, {"formula": "Sn", "share_of_atoms": 0.333}], "energy_above_that_mixture_meV_per_atom": 84}, "notes_on_the_results": {"notes": ["DFT reaches this structure both by itself and after a learned potential has taken the relaxation's first steps. No distortion of lower symmetry was looked for, except any that an order of spins or orbitals brings, so the crystal may be unstable against one.", "The crystal's relaxation moved far from the starting structure.", "The crystal's structure is within 0.1 Å of space group Cmcm.", "Another structure of this formula, one from Alexandria in space group P2_1/m, lies 21 meV per atom above the crystal.", "No moments survive from a start with parallel spins."]}, "run_times": {"relaxation_and_ground_state": ["The learned potential PET-MAD, first guess at the structure, which DFT may not use (12 atoms): 12 s on 4 vCPUs (Intel Xeon).", "r²SCAN single point, 3 runs (12 atoms): from 12 s to 19 s (both of those: 36 k-points, spin-polarised) on 4 vCPUs (AMD EPYC), summing to 44 s.", "r²SCAN single point (12 atoms, 112 k-points, spin-polarised, light settings): 10 s on 16 vCPUs (AMD EPYC).", "r²SCAN relaxation, 5 runs (12 atoms): from 11 s (48 k-points, 3 steps) to 33 s (300 k-points, 5 steps) on 16 vCPUs (AMD EPYC), summing to 1.7 min.", "r²SCAN single point with band energies (12 atoms, 144 k-points, bands at 234 k-points): 22 s on 16 vCPUs (AMD EPYC).", "r²SCAN single point with density of states (12 atoms, 72 k-points, 576-point k-mesh for the density of states): 15 s on 16 vCPUs (AMD EPYC).", "r²SCAN+SOC single point with density of states (12 atoms, 72 k-points, 576-point k-mesh for the density of states): 57 s on 16 vCPUs (AMD EPYC).", "Together these used 59 vCPU-minutes."]}}